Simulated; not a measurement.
{"formula": "HgCdTe2", "space_group": "P-4m2", "property": "point defect", "of": {"defect": "Fe on Cd's site"}, "method": {"name": "r²SCAN+rVV10 supercell at one k-point, searched from several starting structures in PBEsol, corrected for its size, and set against HSE06's band edges", "program": "VASP 6.6.1, with our DFT code for the band edges and the permittivity, and pydefect 0.10.1 for the correction", "known_error": "Twenty-nine levels of Ti to Cu, nearly all in tetrahedral semiconductors, were 0.2 eV from measured ones on average, but both in gaps of over 3.5 eV were 0.8 too high; formation energies were 0.5 eV off for Schottky and Frenkel pairs, nearly all in halides, and a like calculation of neutral oxygen vacancies was 0.8 eV off."}, "notes": ["Where Fe has a partly filled d or f shell, its levels are less sure, since r²SCAN misplaces such a shell.", "An electron that might trap itself beside it wasn't sought. Places off the site weren't searched at a charge of 0, and so small an ion may lie lower at one. Only the nearest neighbours are listed, so longer bonds may be left out.", "The remaining notes are on the crystal's structure and ground state.", "The ground state's two gaps alone don't show whether spin–orbit coupling has inverted the bands.", "With spin–orbit coupling a gap in r²SCAN+rVV10 is usually too narrow, unless the bands are inverted, so it needn't be nearer the real one than the gap without."], "caution": "Some of these results are doubtful; see the notes after them.", "structure": {"cell": {"a": 4.615, "c": 6.511}, "sites": [["Hg", "1a", 0, 0, 0], ["Cd", "1c", 0.5, 0.5, 0.5], ["Te", "2g", 0, 0.5, 0.2511]], "relaxed_in": "r²SCAN+rVV10", "starting_structure": "an ordered model of a disordered alloy, made by putting other elements into a structure from the Materials Project or the Crystallography Open Database and relaxing it with the learned potential PET-OMat"}, "values": {"host_band_gap_eV": 0.72, "stable_charges": [1, 0], "transition_levels": [{"charges": "+1/0", "above_valence_band_eV": 0.31, "below_conduction_band_eV": 0.41}], "formation_energy_with_fermi_level_at_valence_band_top_eV": {"+1": 0.08, "0": 0.39, "-1": 1.52}, "formation_energy_with_fermi_level_in_mid_gap_eV": 0.39, "growth_for_these_energies": {"favours_the_defect": "most", "chemical_potentials_from_elements_at_0_K_eV": {"Fe": -0.1, "Cd": -0.93}, "in_equilibrium_with": ["the phases into which the crystal would decompose, in its place", "solid HgTe from the Materials Project", "solid FeTe from the Materials Project"]}, "unpaired_electrons": {"+1": 5, "0": 4}, "capture_of_a_carrier": {"charge_before": 1, "captures": "electron", "zero_phonon_line_eV": 0.41, "relaxation_energy_eV": 0.12, "mean_phonon_energy_meV": null, "huang_rhys_factor": null, "classical_barrier_to_nonradiative_capture_eV": null, "emission_peak_if_radiative_eV": 0.29, "emission_width_at_300_K_eV": 0.19}}, "ground_state": {"method": "r²SCAN+rVV10", "program": "our DFT code", "energy_above_hull_meV_per_atom": 5, "magnetic_order": "none"}, "notes_on_the_results": {"notes": ["Charges from +2 to −2 were calculated, in a supercell of 48 atoms whose images lie 12.2 Å apart. There, at one mean-value k-point, away from Γ, VASP relaxed 22 defect structures with PBEsol, and then, with r²SCAN+rVV10, the best at each charge that the defect held. A relaxation stops, often at its first step in the second functional, once it is predicted to gain under 4 meV more in the first or 8 meV in the second, and that gain is counted. One that runs out of steps may have up to 50 meV left. The size correction (after Kumagai and Oba) uses a static permittivity of 15.3 to 17.5 by axis. Across a direct gap of only 0.34 eV that permittivity may be too large, and so the correction too small.", "Aligned by the mean electrostatic potential, HSE06's valence-band top lies 0.21 eV below r²SCAN+rVV10's, and its conduction-band bottom 0.22 eV above r²SCAN+rVV10's, whose gap is 0.29 eV with the supercell's settings. These values leave out spin–orbit coupling, which narrows the ground state's gap by 0.24 eV. Unless it is said below, a deep level stays put while those edges move, so its depth changes by that edge's shift.", "No negative state was found to be stable in the gap (though the crossing (0/−1) lies only 0.40 eV inside the conduction band).", "At a charge of 0, with four unpaired electrons and 93% of the atoms' spin on one Fe, it has 4 Te at 2.64 Å, where Cd had 4 Te at 2.82 Å. At a charge of +1, with five unpaired electrons and 82% of the atoms' spin on one Fe, it has 4 Te at 2.62 Å, where Cd had 4 Te at 2.82 Å.", "These energies put the crystal 5 meV per atom above its competing phases of other formulas, which is within the functional's error, so it is taken as level with them, which narrows the chemical potentials' range or fixes them.", "At a charge of +1 the defect can capture an electron from the conduction-band bottom, which frees 0.41 eV. The atoms then move, by 2.3 amu^½ Å in mass-weighted distance, and give 0.12 eV to phonons, so the emission peaks at 0.29 eV. Of that relaxation, 0.05 eV is the correction for the cell's size, mostly for the ions' polarisation beyond it. The motion and its forces are only those within the cell. They relax too little within the cell for the phonons' energy to be told from noise, but by a classical estimate the band is 0.19 eV wide at half its height at 300 K. As it came, that energy is 14 meV, for a Huang–Rhys factor of 8.9, which is only for information. The two states' parabolas cross 0.17 eV up, which is the classical barrier to capture without light. Any error in HSE06's gap passes into these energies. This isn't the light of a transition within Fe's own d or f shells, which wasn't calculated. With so little relaxation the barrier can't be told from noise either. In our tests in GaN, this method's emission peaks were 0.15 to 0.9 eV too low.", "With the Fermi level at the valence-band top, the formation energy is 1.53 eV at a charge of +2. By these runs that charge is never stable, and in a larger cell the defect may not keep it.", "Another form of this crystal is 1 meV per atom lower, so this one may be unstable to a distortion that this supercell can't hold.", "The remaining notes are on the crystal's structure and ground state.", "In r²SCAN+rVV10, a gap as narrow as this crystal's is often half the real one, or less."]}, "run_times": {"this_property": ["Our DFT code, r²SCAN single point, 2 runs (4 atoms): 6 s (64 k-points) and 9 s (256 k-points) on 4 vCPUs (AMD EPYC).", "Our DFT code, r²SCAN single point with band energies, 4 runs (4 atoms): from 7 s (150 k-points, bands at 3 k-points) to 12 s (150 k-points, bands at 90 k-points) on 4 vCPUs (AMD EPYC), summing to 34 s.", "Our DFT code, HSE06 single point (4 atoms, 108 k-points): 16 s on 16 vCPUs (AMD EPYC).", "Our DFT code, r²SCAN DFPT Γ-point phonons, permittivity and Born charges with their ground state (4 atoms, 256 k-points, 1,372-point k-mesh for the density and further k-points of its own for the field's response): 25 s on 16 vCPUs (AMD EPYC).", "pydefect, finite-size charge corrections, 24 runs: 2 to 3 s each on 4 vCPUs, summing to 49 s.", "Its runs, timed or not, include those on the perfect crystal, and any on an element, but not those behind its hull of competing phases."]}}